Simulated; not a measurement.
{"formula": "RbBiSiS4", "space_group": "P2_1/c", "property": "effective masses", "method": {"name": "r²SCAN+rVV10 without spin–orbit coupling or phonons, as the bare bands' conductivity masses, averaged over each edge's carriers at 300 K", "program": "The DFT code and BoltzTraP2 26.3.1", "known_error": "Without spin–orbit coupling, masses in compounds of Tl, Pb, Bi, Po or At can be far off, and in our tests on two lead chalcogenides were about four times the measured ones or more."}, "notes": ["A carrier's mass is the harmonic mean over directions.", "The distance to the next band is the least at one k-point, among the states within 0.1 eV of the edge.", "Spin–orbit coupling on its heavy atoms can change the masses markedly.", "Coordinates of k are in the reciprocal axes of the conventional cell.", "The remaining notes are on the crystal's structure and ground state.", "Without spin–orbit coupling, the gap in r²SCAN+rVV10 of a compound of Pb, Bi or Po can be far wider than the real one, as it is in PbTe and Bi₂Te₃.", "With spin–orbit coupling a gap in r²SCAN+rVV10 is usually too narrow, so it needn't be nearer the real one than the gap without."], "values": {"electron_mass_mₑ": 0.61, "electron_masses_by_direction_mₑ": {"at 4° from a": 0.37, "along b": 0.54, "at 4° from the normal to the ab plane": 3.0}, "electron_density_of_states_mass_mₑ": 0.77, "effective_density_of_conduction_states_at_300_K_per_cm3": 1.7e+19, "conduction_bottom_at": "zone-boundary point k = (0.5, 0, 0)", "distance_to_the_next_conduction_band_eV": 0.0, "hole_mass_mₑ": 2.5, "hole_masses_by_direction_mₑ": {"along b": 1.3, "at 17° from the normal to the bc plane": 3.6, "at 17° from c": 6.7}, "hole_density_of_states_mass_mₑ": 5.2, "effective_density_of_valence_states_at_300_K_per_cm3": 3e+20, "valence_top_at": "near k = (0.27, 0.19, −0.59)", "distance_to_the_next_valence_band_eV": 0.0}, "structure": {"cell": {"a": 6.47, "b": 6.731, "c": 17.745, "beta": 108.33}, "sites": [["Rb", "4e", 0.219, 0.2534, 0.4655], ["Bi", "4e", 0.2617, 0.2051, 0.2226], ["Si", "4e", 0.2971, 0.7304, 0.8412], ["S", "4e", 0.0944, 0.7555, 0.414], ["S", "4e", 0.0978, 0.685, 0.7205], ["S", "4e", 0.4775, 0.5065, 0.1351], ["S", "4e", 0.4914, 0.509, 0.3557]], "relaxed_in": "r²SCAN+rVV10", "starting_structure": "a measured one from the Crystallography Open Database"}, "ground_state": {"method": "r²SCAN+rVV10", "program": "dft", "energy_above_hull_meV_per_atom": 0, "magnetic_order": "none"}, "run_times": {"this_property": ["r²SCAN+rVV10 single point with band energies, 7 runs (28 atoms, 18 k-points): from 10 s (bands at 1 k-point) to 66 s (bands at 258 k-points) on 16 vCPUs (AMD EPYC), summing to 4.9 min.", "BoltzTraP2, band interpolation and Boltzmann transport (28 atoms, 12 bands, 539 irreducible k-points): 15 s on 4 vCPUs (AMD EPYC).", "Together these used 79 vCPU-minutes."]}}